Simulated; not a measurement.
{"formula": "V2CAs", "space_group": "P6_3/mmc", "property": "sound speeds, the Debye temperature, and rough estimates of the thermal conductivity", "method": {"name": "Christoffel's equation for sound, starting from the crystal as relaxed in optB88-vdW", "program": "VASP 6.6.1", "run_in": "optB88-vdW", "by_quantity": ["Debye temperature, longitudinal speed of sound, transverse speed of sound: optB88-vdW, from the elastic constants"], "in_general": "The elastic constants, from strained cells in the ground state's own method, give the speeds and the Debye temperature. Cahill's model gives the conductivity of a glass, and Slack's formula a rough one for the crystal, with no scattering calculated and the anharmonicity guessed from Poisson's ratio. In our test on 51 measured crystals, with r²SCAN's elastic constants, Slack's was typically off by a factor of 2.6, either way. The ground state's own program gives the stresses. Our own scripts fit the elastic constants to them, and apply the published formulas."}, "values": {"longitudinal_sound_speed_of_a_polycrystal_in_km/s": 7.34, "shear_sound_speed_of_a_polycrystal_in_km/s": 4.19, "Debye_mean_of_the_sound_speeds_in_km/s": 4.62, "highest_sound_speed_in_any_direction_in_km/s": 7.78, "lowest_sound_speed_in_any_direction_in_km/s": 3.5, "acoustic_impedance_of_a_polycrystal_in_MRayl": 48.2, "Debye_temperature_from_the_elastic_constants_in_K": 601, "least_lattice_thermal_conductivity_at_300_K_by_Cahill's_model_in_W/(m_K)": 1.32, "lattice_thermal_conductivity_at_300_K_by_Slack's_formula_in_W/(m_K)": null}, "structure": {"cell": {"a": 3.118, "c": 11.347}, "sites": [["V", "4f", "1/3", "2/3", 0.5912], ["C", "2a", 0, 0, 0], ["As", "2c", "1/3", "2/3", 0.25]], "relaxed_in": "optB88-vdW", "starting_structure": "a calculated one from the Materials Project"}, "notes_on_the_results": {"notes": ["Sound, from the elastic constants by VASP's optB88-vdW: in a polycrystal 7.34 km/s lengthwise and 4.19 in shear, from a bulk modulus of 201 GPa, a shear modulus of 115 GPa and a density of 6.56 g/cm³. Its acoustic impedance is 48.2 MRayl.", "The three waves' speeds in km/s are 6.99, 4.94 and 3.98 along a; 6.93, 4.94 and 4.94 along c. Over all directions they range from 3.50 to 7.78.", "Debye temperature: 601 K, from a mean speed of 4.62 km/s, which is over the single crystal's directions and weights the slowest waves most.", "Cahill's model gives 1.32 W/(m K) at 300 K for the conductivity that its lattice would have as a glass, which is roughly the least that it could have.", "In optB88-vdW it is a metal, whose electrons carry and scatter heat, so Slack's estimate is left out."]}, "run_times": {"this_calculation": ["The learned potential PET-OMat, finite-difference Hessian to precondition DFT's relaxation, 4 runs (8 atoms): 9 s each on 4 vCPUs (Intel Xeon), summing to 36 s.", "VASP, optB88-vdW relaxation in a fixed cell for the elastic constants, 4 runs (8 atoms, 2,904 k-points): from 5.8 min to 48 min (both of those: 3 steps) on 16 vCPUs, summing to 87 min.", "Together these used 23 vCPU-hours."]}}